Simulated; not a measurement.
{"formula": "LaPdAl4", "space_group": "Pmma", "property": "orbital make-up of the electronic states", "method": {"name": "r²SCAN, with Löwdin's projections of the states", "program": "our DFT code", "known_error": "In our tests on 61 crystals, our DFT code and VASP agreed within 0.05 eV on a centre and 1 point on a share nine times in ten, but another choice of orbitals often changes a share by 10 to 60% of itself, and typically moves a centre by 0.1 eV, or by 0.3 for an early metal's d and 0.7 for a metal's p."}, "notes": ["Our DFT code projects the states on free atoms' orbitals, made orthogonal by Löwdin's method, and our own script averages over energy, so counts and shares are approximate.", "A shell's centre is the mean energy of the middle 80% of its filled states, over all its element's atoms, and its marks are the means around their 10% and 90% points. Its count includes its share of the bonds, so a formally empty shell has one too.", "Energies are from the Fermi level, and states are counted down to −12 eV, or −17 for La 5d and Al 3p. A shell may have gaps between its marks, so its centre is a mean and needn't be a level. Weight in a distant band can pull a mark far out, and the centre too.", "Densities of states are of both spins, and are converged to about 5%, except beside narrow peaks and in dips. Those at the Fermi level are averaged over about 0.1 eV, so beside a steep edge they take in its tail.", "The rest of the states lies in shells that aren't named, such as most elements' outer s, or in no orbital, as between the atoms. Most metals' empty p shells aren't projected on, so their neighbours' counts and shares take in part of that weight.", "The d shell of La is wide enough to take in part of the neighbours' states, so its weight in the filled states and at the Fermi level can be too high.", "The f shell of La is empty in the free atom, so its count is mixed in from other states, and its weight in the filled states and at the Fermi level depends much on the projection."], "caution": "The crystal's structure or ground state is in some doubt; see the notes after the results.", "values": {"filled_shells": {"La 5d": {"electrons_per_atom": 2.5, "centre_eV": -2.4, "lower_mark_eV": -6.0, "upper_mark_eV": -0.2}, "La 4f": {"electrons_per_atom": 0.2, "centre_eV": -1.73, "lower_mark_eV": -4.7, "upper_mark_eV": -0.2}, "Pd 4d": {"electrons_per_atom": 9.3, "centre_eV": -4.92, "lower_mark_eV": -6.2, "upper_mark_eV": -3.1}, "Al 3p": {"electrons_per_atom": 2.0, "centre_eV": -3.55, "lower_mark_eV": -7.6, "upper_mark_eV": -1.0}}, "states_at_the_fermi_level_per_eV_per_atom": 0.45, "mean_states_per_eV_per_atom_in_ranges_from_the_fermi_level": {"−1.5 to 0 eV": 0.32, "−0.3 to 0 eV": 0.44, "0 to 0.3 eV": 0.46, "0 to 1.5 eV": 0.54}, "shares_at_the_fermi_level_percent": {"La 5d": 38, "Al 3p": 34, "Pd 4d": 7, "La 4f": 4, "the rest": 17}, "states_at_the_fermi_level_per_eV_per_atom_of_its_element": {"La 5d": 1.02, "La 4f": 0.1, "Pd 4d": 0.2, "Al 3p": 0.23}}, "structure": {"cell": {"a": 7.863, "b": 4.173, "c": 7.107}, "sites": [["La", "2e", 0.25, 0, 0.3634], ["Pd", "2e", 0.25, 0, 0.8069], ["Al", "2a", 0, 0, 0], ["Al", "2f", 0.25, 0.5, 0.0406], ["Al", "4j", 0.0699, 0.5, 0.6872]], "relaxed_in": "r²SCAN", "starting_structure": "a calculated one from the Alexandria database"}, "ground_state": {"method": "r²SCAN", "program": "our DFT code", "energy_above_hull_meV_per_atom": 106, "magnetic_order": "none"}, "notes_on_the_results": {"notes": ["Within 1.5 eV of the Fermi level the density of states, per eV and atom and averaged over about 0.1 eV, is highest (0.71) at the upper end of that range. Within 1.5 eV of the Fermi level it is lowest (0.15) at −0.65 eV.", "The remaining notes are on the crystal's structure and ground state.", "Another structure of this formula, one built by analogy with a form of CePdAl₄, in space group Cmcm, lies 67 meV per atom below the crystal."]}, "run_times": {"this_property": ["Our DFT code, r²SCAN single point with density of states (12 atoms, 225 k-points, 1,440-point k-mesh for the density of states): 33 s on 16 vCPUs (Intel Xeon)."]}}